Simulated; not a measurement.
{"formula": "PdPt2Au", "space_group": "R-3m", "property": "magnetic ground state among collinear orders", "method": {"name": "r²SCAN", "program": "dft", "known_error": "On metals with no moment on V to Ni or in an f shell in our tests, it told rightly whether a magnet has a net moment or is an antiferromagnet in 4 of 7, gave moments to 7 of 18 that have no magnetic order, and made weak magnets' moments several times too large. Its competing phases and elements may have used any of our builds. Put on one zero, their energies agreed within 0.13 meV per atom in nine of ten, but about one magnetic run in fifty ended in another state."}, "notes": ["The moments are spins alone, and a site's is that within a sphere whose radius is about 0.4 of its atom's shortest bond.", "The values with spin–orbit coupling rest on a further run, with no atom moved and the spins started along c. All the others leave it out."], "caution": "Some of these results are doubtful; see the notes after them.", "structure": {"cell": {"a": 2.792, "c": 27.94}, "sites": [["Pd", "3a", 0, 0, 0], ["Pt", "6c", 0, 0, 0.2523], ["Au", "3b", 0, 0, 0.5]], "relaxed_in": "r²SCAN", "starting_structure": "a calculated one from the Alexandria database"}, "values": {"magnetic_order": "ferromagnetic", "kind_of_order_is_decided_in_this_method": false, "net_moment_μB_per_formula_unit": 0.78, "magnetisation_T": 0.15, "site_moments_μB": {"Pd": 0.39, "Pt": 0.2}, "spin_polarisation_at_fermi_level_percent": -38, "with_spin_orbit": {"sizes_of_spin_moments_μB": {"Pd": 0.21, "Pt": 0.09}, "net_spin_moment_μB_per_formula_unit": 0.38}, "without_it_on_the_same_k_points": {"sizes_of_spin_moments_μB": {"Pd": 0.41, "Pt": 0.22}, "net_spin_moment_μB_per_formula_unit": 0.84}, "list_of_orders": [{"order": "parallel spins", "energy_meV_per_magnetic_atom": 0}, {"order": "another order (0.1 μB on Pt)", "energy_meV_per_magnetic_atom": 1.7}, {"order": "no moments", "energy_meV_per_magnetic_atom": 2.2}]}, "ground_state": {"method": "r²SCAN", "program": "dft", "energy_above_hull_meV_per_atom": 59}, "notes_on_the_results": {"notes": ["By their coarse meshes of k-points, the list's energies can be several meV off.", "The polarisation is averaged over about 0.1 eV, and is negative since it favours the minority spin.", "The magnetic order is undecided, since the lowest states are too close to rank with confidence. One of them has opposed spins and no net moment, and the values are for another. DFT often gives a metal weak moments that the real one lacks, so this one's may not be real.", "This is the lowest state found from ten collinear starts. The list's distances and energies, per Pd or Pt atom, are from rougher runs with fewer k-points, on the structure relaxed from parallel spins. With the full k-points, and relaxed only where that promised a gain, the best other state lies 1.9 meV per Pd or Pt atom higher."]}}